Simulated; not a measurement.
{"subject": "Diffusion of one Ta adatom on Zn(0001)", "series": ["Adatoms on Zn(0001), in which the adatom changes", "Ta adatoms on metals' close-packed faces, in which the substrate's metal changes"], "substrate": "The cell has Zn₆₄ and one adatom, in 10.38 × 10.38 Å at 60°, and is 22.8 Å high. It was cut from the hcp crystal (a = 2.594 Å in r²SCAN+rVV10, and r²SCAN+rVV10's c/a of 1.881), with close-packed rows along x, and its lowest 32 atoms are held. The clean slab was relaxed in each semilocal method, also from one random shake, which found nothing lower by over 0.02 eV. No other reconstruction was tried, whatever the real face does.", "method": {"r²SCAN+rVV10": "Plane-wave PAW in the DFT code, with a cutoff of 450 eV (the middle of a smooth one), 3 × 3 k-points centred on Γ, Gaussian smearing of 0.15 eV extrapolated to zero, and a dipole correction. Spin is collinear, with a free moment. Each site and saddle is converged to 0.03 eV/Å on DFT's own forces, and each saddle's DFT curvature along its path is negative or nearly zero, unless a doubt says otherwise. Forces had an SCF tolerance of 1e-6 eV an atom, which is looser than the default. Each energy had the default, and the program's search for lower electronic states.", "PBEsol": "Converged in the same way at its own lattice constant (+0.1%), with a cutoff of 420 eV. Its points began at r²SCAN+rVV10's, and it had no search of its own for other sites or paths.", "RPBE": "Converged in the same way at its own lattice constant (+3.2%), with a cutoff of 420 eV. Its points began at r²SCAN+rVV10's, and it had no search of its own for other sites or paths.", "search": "The learned potential PET-MAD-S v1.6.0 and then PET-OMAD-S v1.0.0, corrected to this case's 15 r²SCAN+rVV10 points, proposed the structures. From 6 unlike places it found 2 sites and traced 1 path between sites. Exchange with the surface's atoms isn't covered. Every energy here is DFT's, but which sites a saddle joins, and the stability of each point in other directions, rest on that corrected potential.", "left_out": "The energies have no zero-point or thermal part, and no spin–orbit coupling. The cell is neutral, and the surface has no defects but those named."}, "known_errors": ["Against 87 measured barriers on flat faces, mostly of metals, r²SCAN+rVV10's median error is 26% (0.08 eV), more often too high than too low, which misses our mark of 20%. Between cases that share an adatom or a substrate and differ by over 0.1 eV, it has the right order in 169 of 186 pairs, with a mean error of 47% of the mean difference. The measurements have errors too, and those of different laboratories sometimes differ severalfold. On the 67 that all three have, the median errors are 25% in r²SCAN+rVV10, 26% in PBEsol and 19% in RPBE.", "Against 26 measured adsorption energies of metal atoms, nearly all on metals, r²SCAN+rVV10's median error is 26% (0.53 eV; always guessing the measured median gives 15%), and it binds too strongly in 21. That misses our mark of 10%.", "A harder search from other starts, begun on another potential, was made for 24 random cases of this sort. It changed none of 31 barriers by over 0.03 eV, and 2 more had a value in only one of the searches. Rearranged structures are only met by chance, and it met one over 0.1 eV below the usual search's lowest in 1 of those cases. In one its lowest site was 1.6 eV (20%) higher.", "In 15 random cases on flat metals, two more layers with a finer k-mesh and more vacuum changed barriers by a mean of 0.01 eV (2% of their mean size) and at most 0.03 eV, and adsorption energies by a mean of 0.04 eV (1% or less of their mean size) and at most 0.14 eV. In 1 case the larger cell gave no barrier. In one more the two cells' lowest sites were unlike structures, 2.8 eV apart.", "In 11 random cases on flat metals, a wider cell changed barriers by a mean of 0.01 eV (3% of their mean size) and at most 0.07 eV, and adsorption energies by a mean of 0.04 eV (1% of their mean size) and at most 0.11 eV. In one more the two cells' lowest sites were unlike structures, 1.1 eV apart."], "meanings": "An adsorption energy is from the clean slab and the free atom, and is negative where the atom binds. A barrier for hopping is the highest saddle on the lowest route that was found from the adatom's lowest site to a copy of it, less that site's energy. A structure counts as rearranged, and not as a site, if an atom of the slab has left its place, or if the adatom lies over 2 Å below where it would touch the slab from above (by covalent radii).", "energies_eV": {"barrier for hopping, in the easiest direction": {"r²SCAN+rVV10": 0.945, "PBEsol": 1.094, "RPBE": 1.067}, "adsorption energy": {"r²SCAN+rVV10": -3.907, "PBEsol": -4.621, "RPBE": -3.605}}, "agreement_between_methods": ["The barrier for hopping spans 0.149 eV among these 3 methods, or 14% of their mean size.", "The adsorption energy spans 1.016 eV among these 3 methods, or 25% of their mean size.", "They agree on the sign of each energy that more than one of them gives."], "rates_per_second": {"about": "At 25, 100, 250 and 400 °C, for crossing one copy of that saddle from the site that its barrier counts from, by transition-state theory with no tunnelling or recrossing. Every method takes r²SCAN+rVV10's prefactors, which treat the adatom alone, on a held slab, as a quantum harmonic oscillator. The prefactors haven't been checked against measurements, and an error of 0.1 eV in a barrier changes a rate 49-fold at 25 °C and 5.6-fold at 400 °C.", "hopping, in the easiest direction": {"prefactor": "4.5e12, 4.5e12, 4.5e12, 4.5e12 (from vibrations of 3.1, 3.1 and 4.5 THz at the site, and 2.6 and 3.7 THz across the saddle)", "r²SCAN+rVV10": "4.8e-4, 7.8e-1, 3.5e3, 3.8e5", "PBEsol": "1.5e-6, 7.6e-3, 1.3e2, 2.9e4", "RPBE": "4.2e-6, 1.8e-2, 2.4e2, 4.6e4", "fastest_over_slowest": "3.3e2, 1.0e2, 27, 13"}}, "routes_in_r²SCAN+rVV10": {"barrier for hopping, in the easiest direction": "Routes of this height span the whole plane. On the corrected potential one of them has 1 move, of 2.6 Å, and advances by (2.6, 0.0) Å."}, "sites_and_saddles_in_r²SCAN+rVV10": {"lowest site": {"nearest_neighbours_A": "1 Zn at 2.41, 6 Zn at 2.76", "height_over_the_clean_slab's_outermost_atom_A": 1.61, "most_displaced_atom_of_the_slab": "Zn, by 0.80 Å", "adatom's_Bader_charge_e": 0.53, "adatom's_Hirshfeld_moment_muB": 0.0, "change_in_the_work_function_eV": -0.44, "atoms_around_the_adatom_A": "Ta 0.00 0.00 0.00; Zn 0.00 0.00 -2.41; Zn 1.27 2.20 -1.07; Zn 2.54 0.00 -1.07; Zn 1.28 -2.20 -1.07; Zn -1.27 -2.20 -1.08; Zn -1.27 2.21 -1.07; Zn -2.54 0.00 -1.08"}, "saddle of the hop": {"energy_over_the_lowest_site_eV": 0.945, "place": "a bridge", "nearest_neighbours_A": "2 Zn at 2.58, 1 Zn at 2.63, 1 Zn at 2.67", "height_over_the_clean_slab's_outermost_atom_A": 1.92, "most_displaced_atom_of_the_slab": "Zn, by 0.62 Å", "adatom's_Bader_charge_e": 0.36, "adatom's_Hirshfeld_moment_muB": 1.96, "cell's_moment_muB": 2.3, "change_in_the_work_function_eV": -0.27, "adatom's_rough_share_of_the_motion_along_the_path": 0.6, "atoms_around_the_adatom_A": "Ta 0.00 0.00 0.00; Zn -1.33 0.09 -2.21; Zn 1.34 0.09 -2.21; Zn 0.00 -2.23 -1.40; Zn 0.00 2.33 -1.31; Zn -2.59 -2.18 -1.84; Zn 2.59 -2.18 -1.84; Zn -2.59 2.33 -1.86; Zn 2.60 2.33 -1.86"}}, "clean_surface": {"work_function_eV": {"r²SCAN+rVV10": 3.97, "PBEsol": 3.94, "RPBE": 3.68}, "top_layer's_d_band_centre_from_the_Fermi_level_eV": {"r²SCAN+rVV10": {"Zn": -7.55}}}, "free_atom": {"moment_muB": {"r²SCAN+rVV10": 3.0, "PBEsol": 3.0, "RPBE": 3.0}}, "run_times": ["r²SCAN+rVV10 relaxation of a bulk metal in the DFT code (2 atoms): 10 s on 8 vCPUs (AMD EPYC).", "r²SCAN+rVV10 relaxation of a clean slab (64 atoms): 138 s on 16 vCPUs (AMD EPYC).", "search for sites and paths on the learned potential PET-MAD-S v1.6.0 (65 atoms): 166 s on 8 vCPUs (AMD EPYC).", "r²SCAN+rVV10 single points that steer the search in the DFT code, 6 runs (65 atoms): 12 to 18 s each on one H100.", "search for sites and paths on the learned potential PET-OMAD-S v1.0.0, corrected to the DFT points so far, 3 runs (65 atoms): 65 to 169 s each on 8 vCPUs (AMD EPYC, Intel Xeon).", "r²SCAN+rVV10 points that settle a minimum, and its search for lower states, in the DFT code (65 atoms): 33 s on one H100.", "r²SCAN+rVV10 points that settle a saddle, and its search for lower states, in the DFT code (65 atoms): 33 s on one H100.", "r²SCAN+rVV10 single point of a clean slab, with the search for lower states, in the DFT code (64 atoms): 156 s on 16 vCPUs (AMD EPYC).", "r²SCAN+rVV10 states of a free atom in the DFT code (1 atoms): 49 s on 8 vCPUs (AMD EPYC).", "r²SCAN+rVV10 single points for the adatom's vibrations in the DFT code, 2 runs (65 atoms): 22 to 48 s each on one H100.", "PBEsol relaxation of a bulk metal in the DFT code (2 atoms): 8 s on 8 vCPUs (AMD EPYC).", "PBEsol relaxation of a clean slab, 2 runs (64 atoms): 14 to 156 s each on 16 vCPUs (AMD EPYC).", "PBEsol single point of a clean slab, with the search for lower states, in the DFT code (64 atoms): 84 s on 16 vCPUs (AMD EPYC).", "PBEsol states of a free atom in the DFT code (1 atoms): 16 s on 8 vCPUs (AMD EPYC).", "PBEsol points that settle a minimum, and its search for lower states, in the DFT code (65 atoms): 25 s on one H100.", "PBEsol points that settle a saddle, and its search for lower states, in the DFT code (65 atoms): 41 s on one H100.", "RPBE relaxation of a bulk metal in the DFT code (2 atoms): 8 s on 8 vCPUs (AMD EPYC).", "RPBE relaxation of a clean slab, 2 runs (64 atoms): 20 to 102 s each on 16 vCPUs (AMD EPYC, Intel Xeon).", "RPBE single point of a clean slab, with the search for lower states, in the DFT code (64 atoms): 134 s on 16 vCPUs (Intel Xeon).", "RPBE states of a free atom in the DFT code (1 atoms): 17 s on 8 vCPUs (AMD EPYC).", "RPBE points that settle a minimum, and its search for lower states, in the DFT code (65 atoms): 30 s on one H100.", "RPBE points that settle a saddle, and its search for lower states, in the DFT code (65 atoms): 67 s on one H100."]}